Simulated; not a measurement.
{"formula": "HgPdTeO6", "space_group": "P-31c", "property": "refractive index and optical absorption", "method": {"name": "r²SCAN by independent particles, moved to HSE06's gap, without excitons, local fields, phonons or spin–orbit coupling", "program": "dft", "known_error": "In our tests on 54 crystals with direct gaps over 1.2 eV, it missed the refractive index measured below the gap by 3% on average, while Abbe numbers were about a quarter too high, and absorption near the edge was often only half the measured."}, "notes": ["If p, d or f levels of Hg and Te form a band edge, spin–orbit coupling mixes them, which can brighten a weak or forbidden transition, though not one that parity forbids.", "If this gap lies between the filled and the empty d levels of Pd, excitations within that shell can absorb light far below it.", "The onsets share the error of HSE06's gap. We have no test on such crystals, and in our tests on nine compounds of Pd, Pt or Ir without moments, none an oxide, fluoride or chloride, HSE06 missed the measured gap by 0.3 eV on average, either way.", "The remaining notes are on the crystal's structure and ground state.", "In our tests on compounds of Rh, Ir, Pd, Pt or Au with oxygen or a halogen, the gap in r²SCAN was typically 30 to 50% narrower than HSE06's, which may itself be too wide."], "structure": {"cell": {"a": 5.192, "c": 9.891}, "sites": [["Hg", "2b", 0, 0, 0], ["Pd", "2c", "1/3", "2/3", 0.25], ["Te", "2d", "2/3", "1/3", 0.25], ["O", "12i", 0.0078, 0.3711, 0.6413]], "relaxed_in": "r²SCAN", "starting_structure": "a calculated one from the Alexandria database"}, "values": {"refractive_index_at_long_wavelengths": 2.44, "electronic_permittivity": 5.93, "refractive_index_at_589_nm": 2.63, "refractive_index_at_589_nm_by_polarisation": {"across c": 2.72, "along c": 2.44}, "birefringence_at_long_wavelengths": 0.219, "birefringence_at_589_nm": 0.282, "abbe_number": 8.1, "onset_of_direct_absorption_at_1_per_μm_eV": 2.95, "onset_above_band_gap_eV": 0.1, "onset_of_direct_absorption_at_10_per_μm_eV": 3.12, "direct_absorption_at_589_nm_per_μm": 0, "efficiency_of_an_ideal_solar_cell_0.5_μm_thick_by_direct_absorption_percent": 5.0}, "ground_state": {"method": "r²SCAN", "program": "dft", "energy_above_hull_meV_per_atom": 0, "magnetic_order": "none"}, "notes_on_the_results": {"notes": ["Every transition is moved up by 1.10 eV, which makes the least direct gap 2.88 eV, as in HSE06. The band gap in HSE06 is 2.85 eV, and without phonons nothing is absorbed between the two.", "The transition across r²SCAN's least direct gap, at Γ, is forbidden or nearly so: its Kane energy 2|p|²/m is under 0.01 eV. The first transition at that point whose mean Kane energy is 1 eV or more lies 1.13 eV higher.", "The polarisations' onsets lie close together: their spread, from where one reaches 1 per μm to where all do, is 0.04 eV.", "Up to 10 eV, the mean ε₂, smoothed by 0.1 eV, has peaks of 8.7 at 3.7 eV and 8.2 at 5.8 eV.", "Sunlight (AM1.5G) offers 2.7 mA/cm² above the band gap of 2.85 eV, of which a film 500 nm thick on a mirror, with no reflection at its front, absorbs 2.1. With only the radiative loss of a perfect absorber with that gap, a film's efficiency would be 5.0%."]}, "run_times": {"this_property": ["HSE06 single point with band energies (18 atoms, 48 k-points, bands at 5 k-points): 52 s on 16 vCPUs (Intel Xeon).", "r²SCAN single point with independent-particle optics (18 atoms, 75 k-points, 152 bands, k·p interpolation between the k-points): 2.4 min on 4 vCPUs (Intel Xeon).", "r²SCAN single point with independent-particle optics (18 atoms, 75 k-points, 1 k-point for the optics, 36 empty bands): 36 s on 4 vCPUs (Intel Xeon).", "Together these used 26 vCPU-minutes."]}}